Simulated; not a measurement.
{"formula": "BaCrSeO6", "space_group": "C2", "property": "surface energy and band edges", "of": {"face": "(1 0 -1)", "termination": "half a plane of O, with half a plane of BaCrSeO4 at 0.27 Å, half a plane of O at 0.54 Å and O at 1.93 Å beneath it as cut"}, "method": {"name": "r²SCAN on a slab, with HSE06 for the band edges that are marked so", "program": "dft"}, "notes": ["The cut isn't flat, but goes round some atoms.", "The cut breaks 6.2 Ba–O (2.66 to 2.72 Å), 3.1 Cr–O (1.94 Å) and 3.1 Se–O (1.86 Å) bonds per nm², for the two new faces together.", "The slab is bare and stoichiometric. A learned potential (PET-OMat) chose its cut and starting positions, from which r²SCAN relaxed it, with its middle held.", "The remaining notes are on the crystal's structure and ground state.", "r²SCAN can choose the wrong magnetic order, or give one to a crystal that really has none."], "caution": "Some of these results are doubtful; see the notes after them.", "structure": {"cell": {"a": 5.05, "b": 8.49, "c": 5.776, "beta": 91.51}, "sites": [["Ba", "2a", 0, 0, 0], ["Cr", "2b", 0, 0.6727, 0.5], ["Se", "2b", 0, 0.3296, 0.5], ["O", "4c", 0.1106, 0.4887, 0.68], ["O", "4c", 0.183, 0.1935, 0.6797], ["O", "4c", 0.2078, 0.8007, 0.6839]], "relaxed_in": "r²SCAN", "starting_structure": "a calculated one from the Alexandria database", "slab": {"atoms": 162, "thickness_A": 17.3, "surface_cell": {"a": 7.57, "b": 16.98, "gamma": 89.8}}}, "values": {"surface_energy_J_per_m2": null, "ionisation_energy_eV": null, "electron_affinity_eV": null}, "ground_state": {"method": "r²SCAN", "program": "dft", "energy_above_hull_meV_per_atom": 149, "magnetic_order": "antiferromagnetic"}, "notes_on_the_results": {"notes": ["The slab, or the cell that it's set against, may not have kept the crystal's state of spins and orbitals. So its figures are unreliable, and none is given as a value.", "The remaining notes are on the crystal's structure and ground state.", "Without a U, the gap in r²SCAN of a compound with moments on an open d shell can be several times too narrow."], "on_the_method": {"known_error": "None applies, since it gives no value."}}, "run_times": {"this_property": ["The learned potential PET-OMat, first guess at the structure, which DFT may not use (18 atoms): 10 s on 4 vCPUs (AMD EPYC).", "The learned potential PET-OMat, screening and relaxations of candidate slabs, 4 runs: from 59 s (at most 96 atoms, 1 face) to 6.4 min (at most 96 atoms, 12 faces) on 16 vCPUs, summing to 12 min.", "r²SCAN relaxation in a fixed cell, 10 runs (spin-polarised, cell with vacuum): from 2.0 min (36 atoms, 15 k-points, 8 steps) to 28 min (162 atoms, 6 k-points, 10 steps) on 16 vCPUs, summing to 82 min.", "r²SCAN single point, 21 runs (spin-polarised): from 24 s (54 atoms, 6 k-points, cell with vacuum) to 26 min (90 atoms, 48 k-points, cell with vacuum) on 16 vCPUs, summing to 1.8 h.", "r²SCAN single point with band energies, 4 runs (spin-polarised): from 24 s (18 atoms, 90 k-points, bands at 1 k-point) to 32 min (162 atoms, 8 k-points, bands at 17 k-points, cell with vacuum) on 16 vCPUs, summing to 61 min.", "r²SCAN single point with band energies (18 atoms, 32 k-points, bands at 1 k-point, spin-polarised): 41 s on 4 vCPUs (Intel Xeon).", "HSE06 single point with band energies (18 atoms, 32 k-points, bands at 2 k-points, spin-polarised): 97 s on 16 vCPUs (AMD EPYC).", "HSE06 single point, 4 runs (spin-polarised, cell with vacuum): from 7.8 min (54 atoms, 6 k-points) to 24 min (108 atoms, 3 k-points) on 16 vCPUs, summing to 62 min.", "Together these used 87 vCPU-hours.", "These runs were for 4 cuts of its faces together."]}}